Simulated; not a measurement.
{"formula": "GdV6Sn6", "space_group": "P6/mmm", "property": "magnetic moments under pressure", "method": {"name": "r²SCAN, from cells of slightly less and more volume with the shape and atoms relaxed, at 0 K", "program": "dft", "known_error": "In our tests of r²SCAN on three strongly magnetic metals, the net moment's fall with pressure was within 12% of the measured one in two of them, but three times too small in YFe₂, and in 29 crystals whose d ln m/d ln V was 1 or more, another meta-GGA found no magnetic order in half, and typically differed by a factor of two in the rest."}, "notes": ["r²SCAN can give V, Cr or Mn moments that are too large, or that the real metal lacks, and may then make it far too soft. In one test, on ten metals in which a third or more of the atoms were of those elements and had at least 1 μB, three bulk moduli were 24 to 43% below the measured ones, and the rest within 18%.", "The values leave out spin–orbit coupling.", "The remaining notes are on the crystal's structure and ground state.", "r²SCAN can give a metal moments that are too large, or that the real one lacks, and can choose the wrong order.", "r²SCAN's large moments on V made several metals' volumes over 5% too large in our tests."], "caution": "The crystal's structure or ground state is in some doubt; see the notes after the results.", "structure": {"cell": {"a": 5.578, "c": 9.249}, "sites": [["Gd", "1a", 0, 0, 0], ["V", "6i", 0.5, 0, 0.2479], ["Sn", "2c", "1/3", "2/3", 0], ["Sn", "2d", "1/3", "2/3", 0.5], ["Sn", "2e", 0, 0, 0.3356]], "relaxed_in": "r²SCAN", "starting_structure": "a calculated one from the Open Quantum Materials Database"}, "values": {"log_moment_slope_with_log_volume": 2.01, "hydrostatic_bulk_modulus_GPa": 87.4}, "ground_state": {"method": "r²SCAN", "program": "dft", "energy_above_hull_meV_per_atom": 0, "magnetic_order": "ferrimagnetic"}, "notes_on_the_results": {"notes": ["With 2% less and more volume (steps of 0.02 in ln V), and the shape and atoms relaxed, in the same magnetic order, the pressure changes by +1.82 and −1.67 GPa, which is a bulk modulus of 87.4 GPa. Each 1% of volume changes a by 0.38% and c by 0.24%.", "The integral of the spin density's size, which is 1.45 μB per atom, changes by −4.23% when squeezed and by +3.82% when stretched, so d ln m/d ln V is 2.01. The net moment changes by +0.273 and −0.266 μB per formula unit.", "The remaining notes are on the crystal's structure and ground state.", "In its magnetic order, a distortion strains the crystal by up to 0.6%, which is averaged out in the structure that is given."]}, "run_times": {"this_property": ["r²SCAN relaxation in a fixed cell, 6 runs (13 atoms, 360 k-points, spin-polarised): from 26 s (1 step) to 57 s (3 steps) on 16 vCPUs (AMD EPYC), summing to 4.5 min."]}}